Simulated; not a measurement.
{"formula": "Rb4EuBr6", "space_group": "R-3c", "property": "band gap", "method": {"name": "HSE06, without phonons or spin–orbit coupling", "program": "our DFT code", "known_error": "In our tests on three rock-salt chalcogenides of divalent europium, HSE06's gap was 1 to 1.5 eV narrower than the measured one, and we have no test on its other compounds."}, "notes": ["With divalent europium this gap depends on the code: VASP's is usually about 0.3 eV narrower than our DFT code's.", "HSE06 with spin–orbit coupling isn't set up here for magnets.", "The remaining notes are on the crystal's structure and ground state.", "r²SCAN can make the volume of a compound of divalent Eu 5% too small.", "r²SCAN puts europium's filled 4f states too high, so the real gap may be much wider than r²SCAN's.", "r²SCAN+rVV10 can choose the wrong magnetic order, or give one to a crystal that really has none."], "caution": "The crystal's structure or ground state is in some doubt; see the notes after the results.", "structure": {"cell": {"a": 13.194, "c": 16.422}, "sites": [["Rb", "6a", 0, 0, 0.25], ["Rb", "18e", 0.3781, 0, 0.25], ["Eu", "6b", 0, 0, 0], ["Br", "36f", 0.0319, 0.198, 0.3942]], "relaxed_in": "r²SCAN+rVV10", "starting_structure": "a guess, made by putting other elements into another crystal's structure, and relaxing or resizing it with learned potentials"}, "values": {"band_gap_eV": 3.07, "gap_type": "direct", "valence_top_at": "Γ", "conduction_bottom_at": "Γ", "least_direct_gap_eV": 3.07, "band_gap_with_spin_orbit_eV": null}, "ground_state": {"method": "r²SCAN+rVV10", "program": "our DFT code", "energy_above_hull_meV_per_atom": 9, "band_gap_eV": 1.06, "magnetic_order": "ferromagnetic", "kind_of_order_is_decided_in_this_method": false}, "notes_on_the_results": {"notes": ["Both edges belong to the majority spin.", "The remaining notes are on the crystal's structure and ground state.", "The magnetic order is undecided, since the lowest states are too close to rank with confidence. The spins lie 8.1 Å or more apart and hardly couple, so they would be paramagnetic at all but the lowest temperatures."]}, "run_times": {"this_property": ["Our DFT code, HSE06 single point with band energies (22 atoms, 3×3×3 k-mesh, bands at 4 k-points, spin-polarised): 1.8 min on 32 vCPUs (Intel Xeon)."]}}